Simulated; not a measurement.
{"film": "amorphous In–Ga oxide (In:Ga = 1:1)", "defect": "an oxygen vacancy", "method": "Plane-wave PAW DFT in VASP 6.6.1, with the potentials In_d, Ga_d_GW, Zn, O and H, at 450 eV, in a periodic amorphous cell of about 72 metal atoms, made self-consistent at the one k-point (¼, ¼, ¼). Each run begins with a rough one in PBEsol, which in a charged cell gives a BRMIX warning, as it starts from neutral atoms. Every run is a single point at a structure that r²SCAN relaxed in our DFT code, in a cell that a learned potential had quenched. A defect's structure is a minimum from a search about one site. It needn't be the lowest there, nor its charge the stable one. The cell has one defect for about 100 O, and a uniform background cancels any charge. Its O are matched to the perfect film's by the least movement, which also names any vacant site, and a distance from the defect is from the nearest of that site and its H. r²SCAN and LAK are meta-GGAs, and HSE06 is a screened hybrid. A quadrupole coupling, as NMR sees it, is C_Q = eQV_zz/h, where V_zz is the largest principal value in size of the electric field gradient at the nucleus, with the atoms at rest and no spin. η is that tensor's asymmetry, from 0 to 1, and near 1 the sign of C_Q means little. Q is 2.85783 for ²H, −25.58 for ¹⁷O, 772 for ¹¹⁵In, 107 for ⁷¹Ga and 122 for ⁶⁷Zn, in mb (Pyykkö, Mol. Phys. 116, 1328, 2018), the last good to 8%. The cores are frozen, so their polarisation is left out. The atoms described are any H, any hydroxyl's O, the nearest metal to any H on metal and, where electrons are trapped, the nearby metal or pair of metals whose spheres gain most s electrons in r²SCAN. Beside an H, those must also match the metals that hold the electrons in our DFT code. If that leaves no O or no metal, the most changed one is added, which is that within 4 Å whose 1s level the defect moves most, up or down. In, Ga and Zn count as bonded to O within 2.65, 2.35 and 2.5 Å, and to H within 2.45, 2.2 and 2.25, and H to O within 1.3.", "film's_making": "The film is modelled by 8 cubic, periodic and stoichiometric cells of 180 atoms, with no surface and no hydrogen of their own. A learned potential cooled each from a melt, at 10 K/ps from 1,900 to 700 K, at no pressure. r²SCAN relaxed the cells to zero pressure, though a cube keeps a shear stress of about 1 GPa, and aged them: it put a vacancy (neutral, and +2) or a proton at each O, or a hydride beside each metal atom, relaxed, undid that and relaxed again, and kept any form that was over 0.04 eV lower with no O–O or metal–metal bond. A wider search can still find lower ones. A sputtered or ALD film isn't made so, and its structure may differ.", "known_errors": "Against PySCF's r²SCAN with all electrons in 11 small molecules, the gradients at In, Ga and Zn were on average 10 to 12% too small with the usual potentials, and 2 to 4% with semicore ones, which free the next s and p shells. With either they were about 4% too small at O, and 3% too large at H. In four cells of amorphous InGaZnO₄, semicore potentials raised In's by 10%, Ga's by 9% and Zn's by 4%. No value here is corrected for that. In five defects' cells with the usual potentials, a cutoff of 600 eV or four k-points moved an element's in r²SCAN by under 1% on average. No larger cell was tried, and no second code has repeated a film.", "lab_check": "Against seven measured couplings of Zn, Ga and O in crystalline oxides and hydroxides, r²SCAN's median miss was 20%, which misses our bar of 15%, LAK's 20% and HSE06's 18%. r²SCAN's were 20 to 26% too small at three Ga, 43% at the one Zn, and up to 17% too large at three O. With semicore potentials, which we tried afterwards, its median miss was 18%. We found none at In or H, or in a film.", "series": "Quadrupole couplings: oxygen vacancies in amorphous In–Ga oxide (In:Ga = 1:1)", "cell": {"name": "cell 2, site 133", "atoms_with_no_defect": "In36 Ga36 O108", "side_Å": 13.21, "film's_density_g/cm³": 6.02}, "charge": "0", "metals_about_the_vacant_site_in_the_perfect_film": "InGa2", "atoms_within_4_Å_of_the_defect_or_described_below,_by_their_numbers_in_this_cell,_xyz_in_Å": "the vacant site: 0.00 0.00 0.00; Ga 50: -0.18 -1.66 -0.32; Ga 61: 0.08 0.54 -1.61; O 147: -0.38 1.33 1.82; In 10: -2.14 0.10 1.21; O 120: -1.16 -1.91 1.34; O 93: 2.00 -0.42 -1.79; O 85: 1.50 -2.46 0.00; O 141: 0.78 2.40 -1.43; In 12: 1.64 0.98 2.21; O 136: -1.68 1.54 -2.01; Ga 55: 2.89 -1.29 -0.33; O 168: 3.06 -0.20 1.27; O 100: -0.22 -2.74 -1.89; O 134: -3.33 0.09 -0.46; O 156: 0.11 0.10 -3.47; O 91: 1.83 3.05 1.42; O 99: -1.93 -0.12 3.31; Ga 60: 2.13 3.18 -0.38; Ga 54: -0.78 1.29 3.67; O 178: 0.70 -0.14 3.93", "about_this_form": ["The perfect film here is a lower form of the cell, to which the search for this defect led."], "nuclei": [{"nucleus": "¹⁷O of atom 120", "is": "the most changed O within 4 Å", "neighbours_(and_how_many_O_each_metal_has)": "Ga at 1.95 Å (3 O), In at 2.23 Å (6 O), In at 2.23 Å (6 O), In at 2.37 Å (6 O)", "from_the_defect_Å": 2.6, "in_the_perfect_film": "Ga at 1.81 Å (4 O), In at 2.11 Å (6 O), In at 2.16 Å (6 O)", "moved_from_there_Å": 0.45, "in_the_perfect_film_in_r²SCAN": {"C_Q_MHz": 6.13, "η": 0.93}, "C_Q_MHz": {"r²SCAN": -4.45, "LAK": -4.2, "HSE06": -4.54}, "η": {"r²SCAN": 0.39, "LAK": 0.41, "HSE06": 0.4}}, {"nucleus": "⁷¹Ga of atom 50", "is": "a metal with a share of the trapped electrons", "neighbours": "O at 1.88, 1.91 and 1.95 Å; nearest metal Ga at 2.56 Å", "from_the_defect_Å": 1.7, "in_the_perfect_film": "O at 1.81, 1.87, 1.90 and 1.91 Å; nearest metal Ga at 2.80 Å", "moved_from_there_Å": 0.41, "s_electrons_gained_in_r²SCAN": 0.09, "in_the_perfect_film_in_r²SCAN": {"C_Q_MHz": -21.2, "η": 0.35}, "C_Q_MHz": {"r²SCAN": 19.0, "LAK": 19.3, "HSE06": 19.6}, "η": {"r²SCAN": 0.72, "LAK": 0.76, "HSE06": 0.75}}, {"nucleus": "⁷¹Ga of atom 61", "is": "a metal with a share of the trapped electrons", "neighbours": "O at 1.92, 1.99, 2.06 and 2.16 Å; nearest metal Ga at 2.56 Å", "from_the_defect_Å": 1.7, "in_the_perfect_film": "O at 1.87, 1.92, 1.93, 1.95 and 2.00 Å; nearest metal Ga at 2.87 Å", "moved_from_there_Å": 0.42, "s_electrons_gained_in_r²SCAN": 0.09, "in_the_perfect_film_in_r²SCAN": {"C_Q_MHz": 17.7, "η": 0.73}, "C_Q_MHz": {"r²SCAN": -18.1, "LAK": -19.7, "HSE06": -19.0}, "η": {"r²SCAN": 0.5, "LAK": 0.47, "HSE06": 0.49}}], "other_atoms_within_4_Å": {"columns": "the atom (and its neighbours), its distance from the defect in Å, C_Q in MHz in the perfect film in r²SCAN, the same here in r²SCAN, LAK and HSE06, and η here in r²SCAN", "rows": ["O 147 (In2Ga, was In3Ga) 2.29 1.08 4.97 4.70 5.13 0.44", "In 10 (6 O) 2.46 208 -308 -306 -323 0.82", "O 93 (In2Ga2) 2.72 -1.83 -0.91 -0.86 -1.02 0.59", "O 85 (Ga3) 2.88 4.36 4.72 4.43 4.81 0.15", "O 141 (Ga3) 2.90 5.30 5.77 5.43 6.02 0.27", "In 12 (5 O) 2.92 -169 -216 -213 -230 0.23", "O 136 (InGa3) 3.04 3.93 3.82 3.67 3.85 0.70", "Ga 55 (5 O) 3.18 21.7 22.9 22.9 23.5 0.55", "O 168 (In3Ga) 3.32 -2.44 -2.92 -2.66 -3.12 0.89", "O 100 (InGa2) 3.33 5.02 3.75 3.52 3.83 0.44", "O 134 (In3, was In3Ga) 3.36 3.04 5.30 4.92 5.57 0.23", "O 156 (InGa2) 3.48 4.49 3.92 3.71 4.05 0.34", "O 91 (In2Ga, was InGa2) 3.83 3.75 4.44 4.17 4.64 0.63", "O 99 (In3Ga, was In2Ga) 3.84 -2.60 -2.21 -2.17 -2.22 0.84", "Ga 60 (4 O) 3.84 -14.8 -8.6 -8.7 -9.1 0.61", "Ga 54 (5 O) 3.97 -33.0 -22.4 -22.7 -23.1 0.54", "O 178 (In3Ga) 3.99 -2.32 -1.69 -1.53 -1.86 0.62"]}, "run_times": ["r²SCAN ground state, with core levels and field gradients, in VASP, 2 runs (179 to 180 atoms): 497 to 723 s each on 16 vCPUs (AMD EPYC, Intel Xeon).", "LAK ground state, with core levels and field gradients, in VASP (179 atoms): 788 s on 16 vCPUs (AMD EPYC).", "HSE06 ground state, with core levels and field gradients, in VASP (179 atoms): 3,887 s on 16 vCPUs (AMD EPYC)."]}